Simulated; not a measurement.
{"formula": "C12H10N2PtS2", "space_group": "C2/c", "property": "electric field gradients and quadrupole couplings", "method": {"name": "r²SCAN+rVV10", "program": "dft", "known_error": "In our tests on 74 crystals, 83 quadrupole couplings of various elements lay typically 10% from the measured ones, and within 25% four times in five, though small ones can be far off."}, "notes": ["The gradients are for atoms at rest. Vzz is the tensor's principal value of largest size. A coupling is the size of eQVzz/h, for the isotope's tabulated quadrupole moment Q (Stone, IAEA, INDC(NDS)-0833, 2021). A site's number counts its element's sites in the structure's order.", "Spin–orbit coupling is left out, which can move the gradients at and beside Pt. In our tests it moved some heavy elements' by next to nothing, and Bi's in Bi₂Se₃ by over half.", "Our tests had no ²H, and no ¹⁴N in a molecule. Where water or a CH₃, NH₃ or NH₄ group turns, a measured coupling is an average, and can be far smaller."], "caution": "Some of these results are doubtful; see the notes after them.", "values": {"sites": {"N": {"Vzz_1e21_V_per_m2": -3.9, "asymmetry": 0.16, "Vzz_axis": "at 55° to its shortest bond (to C)", "isotope": "14N", "quadrupole_coupling_size_MHz": 1.93, "highest_NQR_line_MHz": 1.52}, "H1": {"Vzz_1e21_V_per_m2": 2.91, "asymmetry": 0.09, "isotope": "2H", "quadrupole_coupling_size_MHz": 0.201, "highest_NQR_line_MHz": 0.155}, "H2": {"Vzz_1e21_V_per_m2": 2.94, "asymmetry": 0.1, "isotope": "2H", "quadrupole_coupling_size_MHz": 0.203, "highest_NQR_line_MHz": 0.157}, "H3": {"Vzz_1e21_V_per_m2": 2.82, "asymmetry": 0.09, "isotope": "2H", "quadrupole_coupling_size_MHz": 0.195, "highest_NQR_line_MHz": 0.15}, "H4": {"Vzz_1e21_V_per_m2": 2.85, "asymmetry": 0.05, "isotope": "2H", "quadrupole_coupling_size_MHz": 0.197, "highest_NQR_line_MHz": 0.15}, "H5": {"Vzz_1e21_V_per_m2": 2.89, "asymmetry": 0.04, "isotope": "2H", "quadrupole_coupling_size_MHz": 0.2, "highest_NQR_line_MHz": 0.152}, "Pt": {"Vzz_1e21_V_per_m2": null}, "C1": {"Vzz_1e21_V_per_m2": -1.83, "asymmetry": 0.27}, "C2": {"Vzz_1e21_V_per_m2": -2.18, "asymmetry": 0.45}, "C3": {"Vzz_1e21_V_per_m2": 3.08, "asymmetry": 0.22}, "C4": {"Vzz_1e21_V_per_m2": -2.85, "asymmetry": 0.81}, "C5": {"Vzz_1e21_V_per_m2": 3.42, "asymmetry": 0.06}, "C6": {"Vzz_1e21_V_per_m2": 3.1, "asymmetry": 0.07}, "S": {"Vzz_1e21_V_per_m2": 15.2, "asymmetry": 0.56, "isotope": "33S", "quadrupole_coupling_size_MHz": 25.5, "highest_NQR_line_MHz": 13.4}}}, "structure": {"cell": {"a": 16.264, "b": 11.469, "c": 6.887, "beta": 114.57}, "sites": [["N", "8f", 0.085, 0.0597, 0.2843], ["H", "8f", 0.066, 0.2334, 0.7681], ["H", "8f", 0.0808, 0.4531, 0.7743], ["H", "8f", 0.2002, 0.1549, 0.3377], ["H", "8f", 0.2048, 0.4822, 0.1376], ["H", "8f", 0.2262, 0.2165, 0.8198], ["Pt", "4e", 0, 0.1971, 0.25], ["C", "8f", 0.0434, 0.4671, 0.2645], ["C", "8f", 0.0472, 0.048, 0.7682], ["C", "8f", 0.0975, 0.1488, 0.7832], ["C", "8f", 0.1725, 0.0677, 0.3201], ["C", "8f", 0.1869, 0.1394, 0.8146], ["C", "8f", 0.2252, 0.0291, 0.8354], ["S", "8f", 0.1016, 0.3374, 0.2857]], "relaxed_in": "r²SCAN+rVV10", "starting_structure": "a measured one from the Crystallography Open Database"}, "ground_state": {"method": "r²SCAN+rVV10", "program": "dft", "energy_above_hull_meV_per_atom": 212, "magnetic_order": "none"}, "notes_on_the_results": {"notes": ["In 10²¹ V/m², Vzz comes out as +12.8 (asymmetry 0.21) at Pt. That isn't given as a value, since it's what is left of large parts that cancel, on which our codes have disagreed.", "By Löwdin's projections, N's p orbital along the axis of Vzz holds 1.46 electrons, and the two across it 1.23 each on average. These counts move charge from anions to cations, so they compare only between sites with like neighbours, and to about 0.03 electron. In our tests such counts followed large changes of a gradient, but not always those of about 10%.", "Where the asymmetry is near 1, Vzz's sign and axis say little.", "The remaining notes are on the crystal's structure and ground state.", "Its volume ends 5% smaller than in the measured structure from which it began. The calculation leaves out thermal and zero-point expansion.", "In our tests on crystals of molecules, so narrow a gap in r²SCAN+rVV10 was typically 25 to 40% narrower than HSE06's."]}, "run_times": {"this_property": ["r²SCAN+rVV10 single point with electric field gradients (54 atoms, 75 k-points): 21 s on 16 vCPUs (AMD EPYC).", "r²SCAN+rVV10 single point (54 atoms, 75 k-points): 31 s on 16 vCPUs (AMD EPYC).", "Together these used 14 vCPU-minutes."]}}